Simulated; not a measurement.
{"formula": "Sc5RuIn4", "space_group": "P4/mmm", "property": "relaxed structure and formation energy", "method": {"name": "r²SCAN", "program": "dft", "known_error": "On alloys and other crystals with few anions or none in our tests, it missed measured formation enthalpies by 0.05 eV per atom and volumes by 1.5% on average. Its competing phases and elements may have used any of our builds. Put on one zero, their energies agreed within 0.13 meV per atom in nine of ten, but about one magnetic run in fifty ended in another state."}, "notes": ["A learned potential took the relaxation's first steps, and DFT finished it. No distortion of lower symmetry was looked for, except any that an order of spins or orbitals brings, so the crystal may be unstable against one.", "The hull is built from a list of measured and predicted phases of these elements, in the same method. Most of those were relaxed by a learned potential and then loosely by DFT, which in a few left the potential's cell as it was.", "In our tests the cohesive energies of 22 transition metals missed by 0.4 eV per atom on average, and a compound carries its elements' errors in proportion.", "The states at the Fermi level are averaged over about 0.1 eV.", "A label such as Sc1 counts that element's sites, in the structure's order.", "The formation energy is relative to hcp Sc (ferromagnetic in r²SCAN, unlike the real metal; the moments lower that metal by about 40 meV per Sc atom), hcp Ru and tetragonal In.", "Our list of phases has no other structure of this formula, so none was compared.", "r²SCAN can give a metal moments that are too large, or that the real one lacks, and can choose the wrong order."], "caution": "Some of these results are doubtful; see the notes after them.", "values": {"formation_energy_eV_per_atom": -0.588, "energy_above_hull_meV_per_atom": 8, "cohesive_energy_eV_per_atom": 4.19, "band_gap_eV": 0.0, "states_at_fermi_level_per_eV_per_atom": 0.53, "unenhanced_sommerfeld_coefficient_mJ_per_K2_per_mol_of_atoms": 1.24, "density_g_per_cm3": 6.15, "volume_Å3_per_atom": 21.2, "magnetic_order": "ferrimagnetic", "kind_of_order_is_decided_in_this_method": false, "net_moment_μB_per_formula_unit": 0.29, "dimensions_of_bonding": 3, "is_polar": false, "nearest_neighbours_Å": {"Sc–Ru": 2.76, "Sc–In": 3.1}, "neighbours": {"Sc1": "8 In at 3.13 Å and 4 Sc at 3.25 Å [cuboctahedron]", "Sc2": "8 In (4 at 3.10 and 4 at 3.13 Å) and 4 Sc at 3.25 Å [cuboctahedron]", "Sc3": "4 Ru at 2.76 Å, 5 Sc (1 at 3.04 and 4 at 3.25 Å) and 4 In at 3.16 Å", "Ru": "8 Sc at 2.76 Å [cube]", "In1": "8 Sc at 3.13 Å and 4 In at 3.25 Å [cuboctahedron]", "In2": "8 Sc (4 at 3.10 and 4 at 3.16 Å) and 4 In at 3.25 Å"}, "shortest_distances_of_other_pairs_Å": {"Ru–Ru": 3.25, "Ru–In": 3.7}, "lowest_mixture_of_other_formulas": [{"formula": "ScIn", "space_group": "P4/mmm", "share_of_atoms": 0.6, "formation_energy_eV_per_atom": -0.556, "structure_is_from": "the Materials Project"}, {"formula": "Sc2RuIn", "space_group": "P4/mmm", "share_of_atoms": 0.4, "formation_energy_eV_per_atom": -0.655}], "energy_above_that_mixture_meV_per_atom": 8}, "structure": {"cell": {"a": 3.25, "c": 20.067}, "sites": [["Sc", "1a", 0, 0, 0], ["Sc", "2g", 0, 0, 0.212], ["Sc", "2g", 0, 0, 0.4242], ["Ru", "1d", 0.5, 0.5, 0.5], ["In", "2h", 0.5, 0.5, 0.1059], ["In", "2h", 0.5, 0.5, 0.3159]], "relaxed_in": "r²SCAN", "before_relaxation": {"source": "a calculated one from the Alexandria database", "space_group": "P4/mmm", "cell": {"a": 3.254, "c": 20.215}, "sites": [["Sc", "1a", 0, 0, 0], ["Sc", "2g", 0, 0, 0.2101], ["Sc", "2g", 0, 0, 0.4242], ["Ru", "1d", 0.5, 0.5, 0.5], ["In", "2h", 0.5, 0.5, 0.1049], ["In", "2h", 0.5, 0.5, 0.3144]]}}, "notes_on_the_results": {"notes": ["The relaxed crystal is itself among the listed phases, one from Alexandria.", "The magnetic order is undecided, since the lowest states are too close to rank with confidence."]}, "run_times": {"relaxation_and_ground_state": ["The learned potential PET-MAD, first guess at the structure, which DFT may not use (10 atoms): 12 s on 4 vCPUs (AMD EPYC).", "r²SCAN single point, 8 runs (10 atoms): from 11 s (200 k-points, light settings) to 35 s (200 k-points, spin-polarised, light settings) on 4 vCPUs (AMD EPYC), summing to 3.2 min.", "r²SCAN single point, 10 runs (spin-polarised): from 15 s (20 atoms, 144 k-points, light settings) to 55 s (40 atoms, 64 k-points, light settings) on 16 vCPUs (AMD EPYC), summing to 3.9 min.", "r²SCAN relaxation, 4 runs (spin-polarised): from 24 s (10 atoms, 196 k-points, 7 steps) to 81 s (20 atoms, 242 k-points, 7 steps) on 16 vCPUs (AMD EPYC), summing to 2.9 min.", "r²SCAN single point, 4 runs (20 atoms, spin-polarised, light settings): from 24 s (100 k-points) to 30 s (121 k-points) on 16 vCPUs (AMD EPYC), summing to 1.7 min.", "r²SCAN single point with band energies (10 atoms, 484 k-points, bands at 126 k-points, spin-polarised): 22 s on 16 vCPUs (AMD EPYC).", "Together these used 2.6 vCPU-hours."]}}